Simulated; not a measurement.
{"formula": "Ce6TaO12", "space_group": "R-3", "property": "magnetic ground state among collinear orders", "method": {"name": "r²SCAN+U (U = 1 eV on Ce)", "program": "dft", "known_error": "On oxides and halides of Ce and uranium we have tested it on only two measured magnets, which are too few to give its error."}, "notes": ["The moments are spins alone, and a site's is that within a sphere whose radius is about 0.4 of its atom's shortest bond.", "The values with spin–orbit coupling rest on a further run, with no atom moved and the spins started along c. All the others leave it out. A small change in Ce's spin doesn't show that the coupling matters little.", "The polarisation is averaged over about 0.1 eV.", "The electrons with a U may settle in several states, and this is the lowest that a search found in this cell. The moment on Ce is the spin alone, without the orbital moment, which opposes the spin and is usually larger."], "caution": "Some of these results are doubtful; see the notes after them.", "structure": {"cell": {"a": 10.168, "c": 9.719}, "sites": [["Ce", "18f", 0.0483, 0.2567, 0.6525], ["Ta", "3a", 0, 0, 0], ["O", "18f", 0.0355, 0.2251, 0.402], ["O", "18f", 0.0398, 0.1855, 0.8916]], "relaxed_in": "r²SCAN+U (U = 1 eV on Ce)", "starting_structure": "a calculated one from the Alexandria database"}, "values": {"magnetic_order": "ferromagnetic", "kind_of_order_is_decided_in_this_method": false, "net_moment_μB_per_formula_unit": 5.0, "magnetisation_T": 0.2, "site_moments_μB": {"Ce": 0.78}, "spin_polarisation_at_fermi_level_percent": 100, "whole_band_gap_of_the_insulating_spin_eV": 4.48, "with_spin_orbit": {"sizes_of_spin_moments_μB": {"Ce": 0.77}, "net_spin_moment_μB_per_formula_unit": 4.94}, "without_it_on_the_same_k_points": {"sizes_of_spin_moments_μB": {"Ce": 0.78}, "net_spin_moment_μB_per_formula_unit": 5.0}, "list_of_orders": [{"order": "parallel spins", "energy_meV_per_magnetic_atom": 0}, {"order": "spins opposed in 1/3 of the Ce–Ce pairs at 3.71 Å and none at 3.77 Å", "energy_meV_per_magnetic_atom": 1.4}, {"order": "spins opposed in none of the Ce–Ce pairs at 3.71 Å and 1/3 at 3.77 Å", "energy_meV_per_magnetic_atom": 1.5}, {"order": "spins opposed in 1/3 of the Ce–Ce pairs at 3.71 Å and 1/3 at 3.77 Å", "energy_meV_per_magnetic_atom": 1.9}, {"order": "spins opposed in all of the Ce–Ce pairs at 3.71 Å and all at 3.77 Å", "energy_meV_per_magnetic_atom": 2.5}]}, "ground_state": {"method": "r²SCAN+U", "program": "dft", "energy_above_hull_meV_per_atom": 0}, "notes_on_the_results": {"notes": ["By their coarse meshes of k-points, the list's energies can be several meV off.", "One compound that might be among its lowest competing phases, Ce₁₆O₂₇ (from the Materials Project, space group P1, with 86 atoms in its primitive cell), went uncalculated, so the energy above the hull may be too low.", "The magnetic order is undecided, since the lowest states are too close to rank with confidence. One of them has opposed spins and no net moment, and the values are for another.", "This is the lowest state found from 15 collinear starts. The list's distances and energies, per Ce, are from rougher runs with fewer k-points, on the structure relaxed from parallel spins. With the full k-points, and relaxed only where that promised a gain, the best other state lies 1.4 meV per Ce higher. The list leaves out further states, from +1.9 up.", "The ground state's Fermi level lies less than 0.1 eV below a gap of about 1.3 eV, with 1 hole between them for every 19 atoms. It is a half-metal, with its gap in the minority spin.", "The crystal comes out as a metal with its U, which suits insulators: a U favours moments, and an order of charges or orbitals that would open a gap can be missed."]}}